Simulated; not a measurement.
{"formula": "Cu2MgSiS4", "space_group": "I-42m", "property": "point defect", "of": {"defect": "Cu vacancy"}, "method": {"name": "DD-RSH-CAM supercell at one k-point, with the atoms held where r²SCAN left them after a search in PBEsol, and corrected for its size", "program": "VASP 6.6.1, with our DFT code for the band gap and the permittivities, and pydefect 0.10.1 for the correction"}, "notes": ["Charges from +1 to −1 were calculated, in a supercell of 48 atoms whose images lie 9.9 Å apart. There, at one mean-value k-point, away from Γ, VASP relaxed six defect structures with PBEsol, and then, with r²SCAN, the best at each charge that the defect held. A relaxation stops, often at its first step in the second functional, once it is predicted to gain under 4 meV more in the first or 8 meV in the second, and that gain is counted. One that runs out of steps may have up to 50 meV left. The size correction (after Kumagai and Oba) uses a static permittivity of 8.2.", "The remaining notes are on the crystal's structure and ground state.", "r²SCAN puts Cu's and Ag's filled d levels too high, so such a compound's gap is typically 0.6 to 1.1 eV too narrow, and can close."], "caution": "Some of these results are doubtful; see the notes after them.", "values": {"host_band_gap_eV": 3.74, "stable_charges": [0, -1], "transition_levels": [{"charges": "0/-1", "above_valence_band_eV": 0.98, "below_conduction_band_eV": 2.76}]}, "structure": {"cell": {"a": 5.391, "c": 10.228}, "sites": [["Cu", "4d", 0, 0.5, 0.25], ["Mg", "2a", 0, 0, 0], ["Si", "2b", 0, 0, 0.5], ["S", "8i", 0.2249, 0.2249, 0.3742]], "relaxed_in": "r²SCAN", "starting_structure": "a calculated one from the Open Quantum Materials Database"}, "ground_state": {"method": "r²SCAN", "program": "our DFT code", "energy_above_hull_meV_per_atom": 3, "magnetic_order": "none"}, "notes_on_the_results": {"notes": ["VASP then ran DD-RSH-CAM on two of the defect's structures and on the perfect cell, with the atoms held. Those are the states that were stable in r²SCAN or might become so, and the hybrid hasn't tested any other charge. The valence-band top is the perfect cell's highest level, moved by r²SCAN's step from its k-point to the true top, and the gap of 3.7 eV is DD-RSH-CAM's by our DFT code. DD-RSH-CAM's share of exact exchange falls from 100% at short range to 16% at long range, which is the inverse of the crystal's electronic permittivity, and is half way between at 0.4 Å. In our tests DD-RSH-CAM gives Cu₂O its measured gap, but makes those of CuCl, CuBr and CuI 0.5 to 0.8 eV too wide.", "As the Fermi level rises through the gap, the defect's charge goes from 0 to −1. (0/−1) lies 0.98 eV above the valence-band top and 2.76 eV below the conduction-band bottom. No positive state was found to be stable in the gap.", "Counting from the valence-band top, the study from r²SCAN's energies, in HSE06's gap of 3.0 eV, has (0/−1) shallow, about 0.22 eV from the valence-band top by a hydrogen-like model.", "At a charge of −1, its 4 nearest S (at first 2.30 Å away) move about 0.05 Å inwards. At a charge of 0, with one unpaired electron and 89% of the atoms' spin on one Cu, its 4 nearest S (at first 2.30 Å away) move about 0.05 Å inwards.", "At a charge of 0, DD-RSH-CAM leaves a force of 0.8 eV/Å, net of any in the perfect cell, on an atom, so that state might gain up to some tenths of an eV by relaxing."], "on_the_method": {"known_error": "This sort of defect wasn't checked systematically, but donors' levels deeper than 0.1 eV were 0.4 eV from measured ones on average, and anion vacancies' 0.2 eV."}}, "run_times": {"this_property": ["Our DFT code, r²SCAN DFPT permittivity and Born charges with their ground state (8 atoms, 5×5×5 k-mesh, further k-points of its own for the field's response): 10 s on 16 vCPUs (AMD EPYC).", "Our DFT code, RPA@r²SCAN dielectric matrix at one q-point with its ground state (8 atoms, 4 k-points, 1,334 empty bands, 150 eV screening cutoff): 20 s on 16 vCPUs (Intel Xeon).", "Our DFT code, DD-RSH-CAM single point (8 atoms, 75 k-points): 15 s on 16 vCPUs (Intel Xeon).", "Our DFT code, DD-RSH-CAM's screened stand-in single point with band energies (8 atoms, 75 k-points, bands at 4 k-points): 39 s on 16 vCPUs (AMD EPYC).", "Our DFT code, r²SCAN single point (8 atoms, 75 k-points): 7 s on 4 vCPUs (Intel Xeon).", "Our DFT code, HSE06 single point with band energies (8 atoms, 75 k-points, bands at 4 k-points): 22 s on 16 vCPUs (Intel Xeon).", "Our DFT code, r²SCAN single point with band energies (8 atoms, 147 k-points, bands at 4 k-points): 7 s on 4 vCPUs (Intel Xeon).", "Our DFT code, r²SCAN DFPT Γ-point phonons, permittivity and Born charges with their ground state (8 atoms, 5×5×5 k-mesh, further k-points of its own for the field's response): 21 s on 16 vCPUs (AMD EPYC).", "pydefect, finite-size charge corrections, 6 runs: 2 to 3 s each on 4 vCPUs, summing to 15 s.", "Its runs, timed or not, include those on the perfect crystal, and the semilocal search for the defect's structures."]}}